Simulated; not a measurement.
{"formula": "CaNiGeH", "space_group": "P4/nmm", "property": "optical response and colour of a metal", "method": {"name": "r²SCAN", "program": "dft", "known_error": "In our tests on 21 metals, its reflectance near 633 nm missed the measured one by 4 percentage points in the median, but by 19 to 28 in copper, TiN and AuAl₂, and in an earlier test by 38 in VN."}, "notes": ["The spectrum is that of independent particles, without local fields or spin–orbit coupling. The free electrons' damping isn't calculated, but taken as 0.1 eV. The transitions between bands are smeared by 0.1 eV, and their lifetimes, which would smooth peaks and dips, are left out.", "A reflectance is a flat surface's at normal incidence, and the colour is that of its mirror reflection in daylight. They and ε are means over polarisations. The film is free-standing and has that mean ε, and the sunlight is AM1.5G. The sphere is far smaller than the wavelength, and a value for a range is a mean over photon energy. The dip is the lowest clear local minimum from 390 to 750 nm, and its place is only rough.", "The lowest plasmon is taken as the first energy at which ε₁ rises through zero with an ε₂ under 2, or under 5 if that zero is sharp. The strongest peak of energy loss can lie far higher. Over 8 eV ε₁ often grazes zero, so the plasmon can be many eV wide, and another zero could have counted. Its energy hasn't been tested against measurement."], "values": {"unscreened_plasma_energy_of_free_electrons_eV": 4.32, "least_unscreened_plasma_energy_over_polarisations_eV": 1.32, "polarisation_of_plasmon_and_onset": "across c", "lowest_plasmon_eV": 14.79, "interband_onset_eV": null, "reflectance_percent": {"450 nm": 32, "550 nm": 41, "633 nm": 50, "650 nm": 51}, "permittivity_at_633_nm": {"ε1": -2.4, "ε2": 10}, "dip_in_reflectance": {"wavelength_nm": 480, "reflectance_percent": 31}, "interband_ε2": {"0.5 eV": 17, "0.75 eV": 6.2, "1 eV": 5.5, "1.25 eV": 9.8, "1.5 eV": 17, "2 eV": 9.6, "3 eV": 6.4, "5 eV": 6.4}, "plasmonic_quality_−ε1/ε2_at_633_nm": 0.23, "colour_CIELAB": {"L*": 71, "a*": 7, "b*": 12, "C*": 14}, "sunlight_absorbed_by_an_opaque_piece_percent": 51, "daylight_through_a_10_nm_film_percent": 48, "width_of_hyperbolic_range_eV": 0.75, "absorption_of_a_small_sphere_in_water_um2_per_um3": {"400 to 700 nm": 25, "700 to 1350 nm": 8.0}, "mean_interband_ε2_from_800_to_2500_nm": 9.8}, "structure": {"origin_choice": 2, "cell": {"a": 3.961, "c": 7.806}, "sites": [["Ca", "2c", 0.25, 0.25, 0.3479], ["Ni", "2a", 0.75, 0.25, 0], ["Ge", "2c", 0.25, 0.25, 0.8452], ["H", "2b", 0.75, 0.25, 0.5]], "relaxed_in": "r²SCAN", "starting_structure": "a measured one from the Crystallography Open Database"}, "ground_state": {"method": "r²SCAN", "program": "dft", "energy_above_hull_meV_per_atom": 30, "magnetic_order": "none"}, "notes_on_the_results": {"notes": ["The free electrons' plasma energy is 4.32 eV (5.2 across c and 1.3 along c). The plasmon is given for light polarised across c, where the crystal conducts best. That polarisation's ε₁ first rises through zero at 1.40 eV, but with an ε₂ of 12 that is too damped to count as a plasmon. The lowest zero that is sharp, or has little loss, is the plasmon at 14.79 eV.", "Up to 8 eV, the mean ε₂ of the transitions between bands has local peaks of 17 at 0.5 eV, 19 at 1.6 eV, 8.4 at 3.8 eV and 6.0 at 6.4 eV. For light polarised across c, the ε₂ of the transitions between bands is already over 1 at 0.3 eV, the lowest energy that is looked at, so no onset is given. A clear window, in which it stays under 1 just above the plasmon, is looked for only where the plasmon lies under 5 eV.", "At 633 nm, by axis, ε is −4.9 + 9.7i across c and 2.6 + 11i along c. Depending on the polarisation, it reflects 55% across c and 41% along c, a contrast of 14 points.", "Between 0.5 and 5 eV, a small sphere of it in water absorbs with its most prominent peak at 4.16 eV, where its cross-section for each volume is 54 μm² per μm³ and ε is −0.23 + 4.3i for the polarisation that absorbs most. The sphere's plasmon needs ε₁ near −3.5 and a small ε₂.", "From 0.36 eV to 1.11 eV the crystal is hyperbolic: ε₁ is negative for one polarisation and positive for another, and in both larger in size than ε₂. The loss matters least at 0.84 eV, where ε is −30 + 10i across c and 17 + 1.8i along c. Its lower end is set by the positive ε₁, and just beyond it ε is 4.7 + 5.4i along c. Its upper end is set by the negative ε₁, and just beyond it ε is −8.3 + 8.5i across c."]}, "run_times": {"this_property": ["r²SCAN single point with independent-particle optics (8 atoms, 486 k-points, 58 empty bands): 14 min on 4 vCPUs (AMD EPYC)."]}}